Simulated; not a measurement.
{"formula": "TlPdSe", "space_group": "C2/m", "property": "optical response and colour of a metal", "method": {"name": "r²SCAN+rVV10", "program": "dft", "known_error": "In our tests on 21 metals, its reflectance near 633 nm missed the measured one by 4 percentage points in the median, but by 19 to 28 in copper, TiN and AuAl₂, and in an earlier test by 38 in VN."}, "notes": ["The spectrum is that of independent particles, without local fields or spin–orbit coupling. The free electrons' damping isn't calculated, but taken as 0.1 eV. The transitions between bands are smeared by 0.1 eV, and their lifetimes, which would smooth peaks and dips, are left out.", "A reflectance is a flat surface's at normal incidence, and the colour is that of its mirror reflection in daylight. They and ε are means over polarisations. The film is free-standing and has that mean ε, and the sunlight is AM1.5G. The sphere is far smaller than the wavelength, and a value for a range is a mean over photon energy.", "Local fields would change ε most for light polarised perpendicular to its layers.", "The lowest plasmon is taken as the first energy at which ε₁ rises through zero with an ε₂ under 2, or under 5 if that zero is sharp. The strongest peak of energy loss can lie far higher. Over 8 eV ε₁ often grazes zero, so the plasmon can be many eV wide, and another zero could have counted. Its energy hasn't been tested against measurement."], "structure": {"cell": {"a": 13.131, "b": 3.699, "c": 5.933, "beta": 87.47}, "sites": [["Tl", "4i", 0.1552, 0, 0.6401], ["Pd", "2a", 0, 0, 0], ["Pd", "2d", 0, 0.5, 0.5], ["Se", "4i", 0.3943, 0, 0.8533]], "relaxed_in": "r²SCAN+rVV10", "starting_structure": "a calculated one from the Alexandria database"}, "values": {"unscreened_plasma_energy_of_free_electrons_eV": 1.66, "least_unscreened_plasma_energy_over_polarisations_eV": 0.86, "polarisation_of_plasmon_and_onset": "in the direction in which the crystal conducts best", "lowest_plasmon_eV": 10.63, "interband_onset_eV": 0.54, "reflectance_percent": {"450 nm": 48, "550 nm": 49, "633 nm": 50, "650 nm": 50}, "permittivity_at_633_nm": {"ε1": 8.1, "ε2": 20}, "interband_ε2": {"0.5 eV": 0.25, "0.75 eV": 8.0, "1 eV": 20, "1.25 eV": 23, "1.5 eV": 19, "2 eV": 20, "3 eV": 11, "5 eV": 6.2}, "colour_CIELAB": {"L*": 76, "a*": 0, "b*": 2, "C*": 2}, "sunlight_absorbed_by_an_opaque_piece_percent": 51, "daylight_through_a_10_nm_film_percent": 25, "width_of_hyperbolic_range_eV": 0.01, "absorption_of_a_small_sphere_in_water_um2_per_um3": {"400 to 700 nm": 15, "700 to 1350 nm": 3.6}, "mean_interband_ε2_from_800_to_2500_nm": 16}, "ground_state": {"method": "r²SCAN+rVV10", "program": "dft", "energy_above_hull_meV_per_atom": 37, "magnetic_order": "none"}, "notes_on_the_results": {"notes": ["The free electrons' plasma energy is 1.66 eV (2.1 along a, 1.8 along b and 0.9 perpendicular to the ab plane). The plasmon is given for light polarised in the direction in which the crystal conducts best. That polarisation's ε₁ first rises through zero at 0.38 eV, but with an ε₂ of 7.8 that is too damped to count as a plasmon. The lowest zero that is sharp, or has little loss, is the plasmon at 10.63 eV.", "Up to 8 eV, the mean ε₂ of the transitions between bands has a local peak of 26 at 1.2 eV. For light polarised in the direction in which the crystal conducts best, the ε₂ of the transitions between bands first reaches 1 at 0.54 eV. A clear window, in which it stays under 1 just above the plasmon, is looked for only where the plasmon lies under 5 eV.", "At 633 nm, depending on the polarisation, the reflectance runs from 46 to 55%, a contrast of 9 points.", "The absorption of a small sphere of it in water has no strong, clear peak between 0.5 and 5 eV, but rises to 68 μm² per μm³ by 5 eV. The sphere's plasmon needs ε₁ near −3.5 and a small ε₂.", "From 3.46 eV to 4.68 eV, ε₁ is negative for one polarisation and positive for another, and that is the widest of several such stretches. But to count as hyperbolic it has to be larger in size than ε₂ in both, and no such range is 0.05 eV wide. Within that stretch it comes nearest at 3.87 eV, where ε is −2.3 + 9.7i along b and 3.1 + 13i at 41° from c.", "The remaining notes are on the crystal's structure and ground state.", "Spin–orbit coupling takes the ground state's density of states at the Fermi level from 0.12 to 0.15 per eV per atom."]}, "run_times": {"this_property": ["r²SCAN+rVV10 single point with independent-particle optics (6 atoms, 480 k-points, 240-point k-mesh for the optics, 99 bands, k·p interpolation between the k-points): 45 s on 16 vCPUs (Intel Xeon)."]}}